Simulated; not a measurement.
{"formula": "AgMgAsO4", "space_group": "I-4", "property": "point defect", "of": {"defect": "Mo on As's site"}, "method": {"name": "r²SCAN supercell at one k-point, searched from several starting structures in PBEsol, corrected for its size, and set against HSE06's band edges", "program": "VASP 6.6.1, with our DFT code for the band edges and the permittivity, and pydefect 0.10.1 for the correction"}, "notes": ["Charges from +1 to −1 were calculated, in a supercell of 56 atoms whose images lie 10.5 Å apart. There, at one mean-value k-point, away from Γ, VASP relaxed ten defect structures with PBEsol, and then, with r²SCAN, the best at each charge that the defect held. A relaxation stops, often at its first step in the second functional, once it is predicted to gain under 4 meV more in the first or 8 meV in the second, and that gain is counted. One that runs out of steps may have up to 50 meV left. The size correction (after Kumagai and Oba) uses a static permittivity of 5.5 to 7.8 by axis.", "The remaining notes are on the crystal's structure and ground state.", "r²SCAN puts Cu's and Ag's filled d levels too high, so such a compound's gap is typically 0.8 to 1.5 eV too narrow, and can close."], "caution": "Some of these results are doubtful; see the notes after them.", "structure": {"cell": {"a": 5.25, "c": 7.857}, "sites": [["Ag", "2a", 0, 0, 0], ["Mg", "2b", 0, 0, 0.5], ["As", "2c", 0, 0.5, 0.25], ["O", "8g", 0.1494, 0.2806, 0.3713]], "relaxed_in": "r²SCAN", "starting_structure": "a calculated one from the Alexandria database"}, "values": {"host_band_gap_eV": 3.52, "stable_charges": [1, 0], "further_charges_may_be_stable": true, "transition_levels": [{"charges": "+1/0", "above_valence_band_eV": null, "below_conduction_band_eV": null}], "formation_energy_with_fermi_level_at_valence_band_top_eV": {"+1": -1.0, "0": null}, "formation_energy_with_fermi_level_in_mid_gap_eV": 0.76, "growth_for_these_energies": {"chemical_potentials_from_elements_at_0_K_eV": {"Mo": -5.53, "As": -2.32}, "in_equilibrium_with": ["the phases into which the crystal would decompose, in its place", "elemental Ag", "solid AgMg₄(AsO₄)₃ (structure by analogy)", "solid Ag₃AsO₄ (structure by analogy)", "solid Ag₄Mo₅O₁₇ (structure by analogy)", "solid MgAs₂O₆ (structure by analogy)"]}, "unpaired_electrons": {"+1": 0, "0": 1}}, "ground_state": {"method": "r²SCAN", "program": "our DFT code", "energy_above_hull_meV_per_atom": 55, "magnetic_order": "none"}, "notes_on_the_results": {"notes": ["Aligned by the mean electrostatic potential, HSE06's valence-band top lies 0.94 eV below r²SCAN's, and its conduction-band bottom 0.45 eV above r²SCAN's, whose gap is 2.12 eV with the supercell's settings. Unless it is said below, a deep level stays put while those edges move, so its depth changes by that edge's shift.", "It isn't known whether the defect can turn negative.", "At a charge of +1, it has 4 O at 1.78 Å, where As had 4 O at 1.69 Å. At a charge of 0 the defect has the localised electron. 67% of its orbital is on one Mo, with 18% in all on three O nearby. The Mo's 4 bonds to O, of 1.78 Å, lengthen by 0.04 Å.", "By these energies the crystal can't form from O₂ at 1000 K and 1 bar (−1.10 eV for O), so, of the growths that its competing phases allow, the one that needs the least of that gas is taken, whether or not it is the best. These energies put the crystal 55 meV per atom above its competing phases of other formulas, so it is taken as level with them, which narrows the chemical potentials' range or fixes them.", "The following capture's numbers are only for information, and aren't settled, since the energy of one of its two charges isn't. At a charge of 0 the defect can capture a hole from the valence-band top, which frees 2.48 eV. The atoms then move, by 2.8 amu^½ Å in mass-weighted distance, and give 0.79 eV to phonons, so the emission peaks at 1.68 eV. Of that relaxation, 0.37 eV is the correction for the cell's size, mostly for the ions' polarisation beyond it. The motion and its forces are only those within the cell. By the forces that set off that motion, the phonons' mean energy is 85 meV, and so the Huang–Rhys factor is 9.4. That makes the band 0.61 eV wide at half its height in the cold, and 0.63 eV at 300 K. The two states' parabolas cross 0.89 eV up, which is the classical barrier to capture without light. Any error in HSE06's gap passes into these energies.", "Where Mo has a partly filled d or f shell, its levels are less sure, since r²SCAN misplaces such a shell. At a charge of −1 the extra electrons spread widely from each of the search's usual starting structures that settled in PBEsol, whose conduction band lies too low. So three distorted starting structures were relaxed again at a k-point where that band lies 0.73 eV higher. The lowest structure that kept those electrons localised was relaxed in r²SCAN at the usual k-point, and kept them there too.", "At a charge of 0 the electron settles deeply on Mo, whose empty d levels r²SCAN may put far too low, so that charge's energy and levels aren't settled.", "These numbers aren't settled, and are only for information. With the Fermi level at the valence-band top, the formation energy came out at 1.48 eV at a charge of 0. A localised carrier's energy is from an orbital of the distorted cell without it, and moves with its band edge from r²SCAN to HSE06. Counted from the valence-band top, the runs put the level (+1/0) at 2.48 eV.", "With the Fermi level at the valence-band top, the formation energy is 6.28 eV at a charge of −1. By these runs that charge is never stable, and in a larger cell the defect may not keep it.", "With the Fermi level less than 1.00 eV above the valence-band top its energy is below zero, so it would form until it had pushed the Fermi level back. No growth is in equilibrium with so unstable a crystal. Its own atoms' chemical potentials are on average 0.06 eV higher than those that are used, and one element's may be many times that, which would shift the formation energies, but not the levels.", "Only the nearest neighbours are listed, so longer bonds may be left out. HSE06 often makes so wide a gap too narrow, by a few tenths of an eV or, in the widest, by over 2 eV, so levels may lie further from one edge or both than is given, and one just inside the true gap may be missed. The edges' error also passes into the formation energies of charged states, and of those with a shallow or localised carrier."], "on_the_method": {"known_error": "Twenty donors' levels were 0.15 eV from measured ones on average, but the seven deeper than 0.1 eV were 0.4 off and the worst 1.4; formation energies were 0.5 eV off for Schottky and Frenkel pairs, nearly all in halides, and a like calculation of neutral oxygen vacancies was 0.8 eV off."}}, "run_times": {"this_property": ["Our DFT code, r²SCAN single point (7 atoms, 72 k-points): 6 s on 4 vCPUs (AMD EPYC).", "Our DFT code, HSE06 single point with band energies (7 atoms, 5×5×5 k-mesh, bands at 1 k-point): 24 s on 16 vCPUs (AMD EPYC).", "Our DFT code, r²SCAN single point with band energies (7 atoms, 6×6×6 k-mesh, bands at 4 k-points): 8 s on 4 vCPUs (AMD EPYC).", "Our DFT code, r²SCAN DFPT Γ-point phonons, permittivity and Born charges with their ground state (7 atoms, 5×5×5 k-mesh, further k-points of its own for the field's response): 15 s on 16 vCPUs (AMD EPYC).", "pydefect, finite-size charge corrections, 13 runs: 2 s each on 4 vCPUs (AMD EPYC), summing to 26 s.", "Its runs, timed or not, include those on the perfect crystal, and any on an element, but not those behind its hull of competing phases."]}}